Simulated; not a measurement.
{"formula": "MgSO3", "space_group": "P2_1/c", "property": "relaxed structure and formation energy", "method": {"name": "r²SCAN", "program": "dft", "known_error": "On oxides and halides in our tests, it missed measured formation enthalpies by 0.07 eV per atom and volumes by 1% on average. Its competing phases and elements may have used any of our builds. Put on one zero, their energies agreed within 0.13 meV per atom in nine of ten, but about one magnetic run in fifty ended in another state."}, "notes": ["A learned potential took the relaxation's first steps, and DFT finished it. No distortion of lower symmetry was looked for, except any that an order of spins or orbitals brings, so the crystal may be unstable against one.", "The hull is built from a list of measured and predicted phases of these elements, in the same method. Most of those were relaxed by a learned potential and then loosely by DFT, which in a few left the potential's cell as it was.", "A label such as O1 counts that element's sites, in the structure's order.", "The formation energy is relative to hcp Mg, orthorhombic S₈ and O₂ molecules.", "The relaxed crystal is itself among the listed phases, one from the Materials Project.", "The gap in r²SCAN is typically 20 to 30% too narrow, by our tests."], "structure": {"cell": {"a": 4.294, "b": 8.72, "c": 6.426, "beta": 92.55}, "sites": [["Mg", "4e", 0.2281, 0.2251, 0.4652], ["S", "4e", 0.254, 0.5715, 0.2918], ["O", "4e", 0.0925, 0.1144, 0.1841], ["O", "4e", 0.2436, 0.1006, 0.7403], ["O", "4e", 0.3147, 0.652, 0.085]], "relaxed_in": "r²SCAN", "before_relaxation": {"source": "a calculated one from the Materials Project", "space_group": "P2_1/c", "cell": {"a": 4.355, "b": 8.768, "c": 6.51, "beta": 92.66}, "sites": [["Mg", "4e", 0.2356, 0.2243, 0.4748], ["S", "4e", 0.2557, 0.5736, 0.2864], ["O", "4e", 0.0899, 0.1161, 0.1928], ["O", "4e", 0.251, 0.1013, 0.7495], ["O", "4e", 0.3146, 0.6449, 0.0749]]}}, "values": {"formation_energy_eV_per_atom": -1.989, "energy_above_hull_meV_per_atom": 106, "cohesive_energy_eV_per_atom": 4.63, "band_gap_eV": 5.61, "gap_is_direct": true, "least_direct_gap_eV": 5.61, "density_g_per_cm3": 2.88, "volume_Å3_per_atom": 12.02, "magnetic_order": "none", "dimensions_of_bonding": 3, "is_polar": false, "nearest_neighbours_Å": {"S–O": 1.54, "Mg–O": 2.07}, "neighbours": {"Mg": "6 O (5 at 2.07 to 2.11 and 1 at 2.42 Å)", "S": "3 O (2 at 1.54 and 1 at 1.55 Å)", "O1": "1 S at 1.55 Å and 2 Mg at 2.09 and 2.11 Å", "O2": "1 S at 1.54 Å and 2 Mg at 2.07 and 2.10 Å", "O3": "1 S at 1.54 Å and 2 Mg at 2.10 and 2.42 Å"}, "shortest_distances_of_other_pairs_Å": {"Mg–Mg": 3.24}, "lowest_mixture_of_other_formulas": [{"formula": "MgSO4", "space_group": "Cmcm", "share_of_atoms": 0.8, "formation_energy_eV_per_atom": -2.123, "structure_is_from": "the Materials Project"}, {"formula": "MgO", "space_group": "Fm-3m", "share_of_atoms": 0.133, "formation_energy_eV_per_atom": -2.973, "structure_is_from": "the Materials Project"}, {"formula": "S", "share_of_atoms": 0.067}], "energy_above_that_mixture_meV_per_atom": 106}, "measured": ["Measured on MgSO3 (phase not stated): formation enthalpy -2.09 eV/atom (298 K).", "Measured on MgSO3 (phase not stated): formation enthalpy -241 kcal/mol (298 K).", "Measured on MgSO3 (phase not stated): formation enthalpy -241 kcal/mol, or -2.09 eV/atom (298 K)."], "notes_on_the_results": {"notes": ["Through its 6 O, Mg shares edges with 2 Mg and 1 S, and corners with 2 Mg (Mg–O–Mg 143°) and 4 S. Through its 3 O, S shares an edge with 1 Mg, and corners with 4 Mg.", "Another structure of this formula, one from the Materials Project in space group R-3, lies 29 meV per atom below the crystal. That structure has a formation energy of −2.018 eV per atom and 11.8 Å³ per atom, and is listed with 30 atoms in its primitive cell. On its own mesh of k-points, that structure's gap is 5.3 eV in r²SCAN.", "No moments survive from a start with parallel spins.", "The band gap is direct, at the zone-boundary point k = (0.5, 0, 0). The valence bands are as high at the zone-boundary point k = (0.5, 0.5, −0.5), to within 0.01 eV. Here k is in the reciprocal axes of the conventional cell."]}, "run_times": {"relaxation_and_ground_state": ["The learned potential PET-MAD, first guess at the structure, which DFT may not use (20 atoms): 19 s on 4 vCPUs (AMD EPYC).", "r²SCAN single point (20 atoms, 54 k-points, spin-polarised): 36 s on 4 vCPUs (Intel Xeon).", "r²SCAN single point (20 atoms, 168 k-points): 11 s on 16 vCPUs (Intel Xeon).", "r²SCAN relaxation (20 atoms, 54 k-points, 6 steps): 13 s on 16 vCPUs (Intel Xeon).", "r²SCAN single point with band energies, 2 runs (20 atoms, 54 k-points): 8 s (bands at 46 k-points) and 14 s (bands at 100 k-points) on 16 vCPUs (Intel Xeon).", "Together these used 16 vCPU-minutes."]}}